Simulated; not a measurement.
{"formula": "Mn3Sn", "space_group": "P6_3/mmc", "property": "sound speeds, the Debye temperature, and rough estimates of the thermal conductivity", "method": {"name": "Christoffel's equation for sound, starting from the crystal as relaxed in BEEF-vdW", "program": "VASP 6.6.1", "run_in": "BEEF-vdW", "by_quantity": ["Debye temperature, longitudinal speed of sound, transverse speed of sound: BEEF-vdW, from the elastic constants"], "in_general": "The elastic constants, from strained cells in the ground state's own method, give the speeds and the Debye temperature. Cahill's model gives the conductivity of a glass, and Slack's formula a rough one for the crystal, with no scattering calculated and the anharmonicity guessed from Poisson's ratio. In our test on 51 measured crystals, with r²SCAN's elastic constants, Slack's was typically off by a factor of 2.6, either way. The ground state's own program gives the stresses. Our own scripts fit the elastic constants to them, and apply the published formulas.", "caveats": ["Real crystals have a little extra Mn on the Sn sites. This is the ideal Mn₃Sn."]}, "values": {"longitudinal_sound_speed_of_a_polycrystal_in_km/s": 4.29, "shear_sound_speed_of_a_polycrystal_in_km/s": 2.64, "Debye_mean_of_the_sound_speeds_in_km/s": 2.9, "highest_sound_speed_in_any_direction_in_km/s": 4.55, "lowest_sound_speed_in_any_direction_in_km/s": 2.54, "acoustic_impedance_of_a_polycrystal_in_MRayl": 33.0, "Debye_temperature_from_the_elastic_constants_in_K": 348, "least_lattice_thermal_conductivity_at_300_K_by_Cahill's_model_in_W/(m_K)": 0.8, "lattice_thermal_conductivity_at_300_K_by_Slack's_formula_in_W/(m_K)": null}, "structure": {"cell": {"a": 5.598, "c": 4.512}, "sites": [["Mn", "6h", 0.8432, 0.6864, 0.25], ["Sn", "2c", "1/3", "2/3", 0.25]], "relaxed_in": "BEEF-vdW", "starting_structure": "a measured one from the Crystallography Open Database"}, "notes_on_the_results": {"notes": ["Sound, from the elastic constants by VASP's BEEF-vdW: in a polycrystal 4.29 km/s lengthwise and 2.64 in shear, from a bulk modulus of 70.6 GPa, a shear modulus of 53.4 GPa and a density of 7.69 g/cm³. Its acoustic impedance is 33.0 MRayl.", "The three waves' speeds in km/s are 4.55, 2.68 and 2.54 along a; 4.03, 2.54 and 2.54 along c. Over all directions they range from 2.54 to 4.55.", "Debye temperature: 348 K, from a mean speed of 2.90 km/s, which is over the single crystal's directions and weights the slowest waves most.", "Cahill's model gives 0.80 W/(m K) at 300 K for the conductivity that its lattice would have as a glass, which is roughly the least that it could have.", "In BEEF-vdW it is a metal, whose electrons carry and scatter heat, so Slack's estimate is left out."], "on_the_method": {"caveats": ["Its ground state is ferrimagnetic by opposed spins, unequal in size or number, on sites that are all alike in the starting structure."]}}, "run_times": {"this_calculation": ["The learned potential PET-OMat, finite-difference Hessian to precondition DFT's relaxation, 7 runs (8 atoms): 9 to 11 s each on 4 vCPUs (Intel Xeon), summing to 70 s.", "VASP, BEEF-vdW relaxation in a fixed cell for the elastic constants, 7 runs (8 atoms, 2,160 k-points, spin-polarised): from 64 min (3 steps) to 5.7 h (7 steps) on 16 vCPUs (AMD EPYC), summing to 29 h.", "Together these used 467 vCPU-hours."]}}